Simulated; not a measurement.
{"formula": "AlPS4", "space_group": "I222", "property": "spin–orbit splittings at the band edges", "method": {"name": "r²SCAN with spin–orbit coupling", "program": "dft", "known_error": "In our tests on 11 semiconductors with no atom heavier than tellurium, r²SCAN's split-off energies were typically 5% under the measured ones (in Carrier and Wei, arXiv:cond-mat/0403409), while its gaps are usually too narrow, and its spin splittings have had only one test against measurement (Sakano et al., arXiv:1205.3005)."}, "notes": ["The bands, and so the gap, were made self-consistent with spin–orbit coupling, with no atom moved.", "Coordinates of k are in the reciprocal axes of the conventional cell.", "The remaining notes are on the crystal's structure and ground state.", "The gap in r²SCAN+rVV10 is typically 20 to 30% too narrow, by our tests."], "values": {"r²SCAN_gap_without_the_coupling_eV": 2.78, "r²SCAN_gap_with_the_coupling_eV": 2.78, "valence_top_at": "near k = (0, 0.58, 0)", "conduction_bottom_at": "zone-boundary point k = (0, 0, 1)", "valence_spin_splitting_meV": 4, "conduction_spin_splitting_meV": 0, "conduction_spin_splitting_coefficient_α_eV_Å": "under 0.05"}, "structure": {"cell": {"a": 5.652, "b": 5.681, "c": 9.124}, "sites": [["Al", "2a", 0, 0, 0], ["P", "2b", 0.5, 0, 0], ["S", "8k", 0.2233, 0.2941, 0.3765]], "relaxed_in": "r²SCAN+rVV10", "starting_structure": "a calculated one from the Materials Project"}, "ground_state": {"method": "r²SCAN+rVV10", "program": "dft", "energy_above_hull_meV_per_atom": 10, "magnetic_order": "none"}, "notes_on_the_results": {"notes": ["Without the coupling, neither edge is a threefold level that lies clear of the other bands, so no split-off energy is given.", "Spins at the valence edge: the band's two branches lie 4.3 meV apart. The edge is a valley away from the k-points at which time reversal makes them meet, so it has no linear coefficient.", "Spins at the conduction edge: the band's two branches lie within 1 meV of each other. Near the zone-boundary point k = (0, 0, 1) they have no splitting that is linear in k, or one with a coefficient under 0.05 eV Å.", "The remaining notes are on the crystal's structure and ground state.", "The crystal lies 10 meV per atom above another structure of this formula, one built by analogy with a form of GaPS₄, in space group P2_1/c."]}, "run_times": {"this_property": ["r²SCAN single point, 2 runs (6 atoms): 5 s (72 k-points) and 7 s (245 k-points) on 4 vCPUs (AMD EPYC).", "r²SCAN single point with band energies, 3 runs (6 atoms, 72 k-points): from 6 s (bands at 20 k-points) to 8 s (bands at 74 k-points) on 4 vCPUs (AMD EPYC), summing to 20 s.", "r²SCAN+SOC single point with band energies (6 atoms, 72 k-points, with a search for the band edges over many further k-points): 11 s on 16 vCPUs (AMD EPYC).", "Together these used 5.1 vCPU-minutes."]}}